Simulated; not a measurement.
{"formula": "Ba2AlV2F11", "space_group": "P3_2", "property": "effective masses", "method": {"name": "r²SCAN+U without spin–orbit coupling or phonons, as the bare bands' conductivity masses, averaged over each edge's carriers at 300 K", "program": "The DFT code and BoltzTraP2 26.3.1"}, "notes": ["A carrier's mass is the harmonic mean over directions.", "The distance to the next band is the least at one k-point, among the states within 0.1 eV of the edge.", "A density-of-states mass is that of one band with both spins which would hold as many carriers.", "The moments are held in their order, which a real crystal may have lost at 300 K. Another order, even of nearly the same energy, can halve or double a heavy mass.", "Values are capped at 50 mₑ. A heavier mass is only rough, and the interpolation's noise can make it far too light.", "These masses can depend strongly on the U, and with the same U two codes differed by a quarter in one of our tests. Real carriers in such a crystal may hop as small polarons, which are left out.", "The remaining notes are on the crystal's structure and ground state.", "In our tests on five chlorides and bromides, the gap in r²SCAN with a U was up to 1.5 eV too narrow. We have tested no fluoride, whose gap may be several eV too narrow.", "r²SCAN+U can choose the wrong magnetic order, or give one to a crystal that really has none."], "caution": "Some of these results are doubtful; see the notes after them.", "values": {"electron_mass_mₑ": 1.3, "electron_masses_by_direction_mₑ": {"in the ab plane": 1.6, "along c": 0.89}, "electron_density_of_states_mass_mₑ": 0.71, "effective_density_of_conduction_states_at_300_K_per_cm3": 1.5e+19, "conduction_bottom_at": "Γ", "distance_to_the_next_conduction_band_of_its_spin_eV": 0.17, "distance_to_the_conduction_bottom_of_the_other_spin_eV": 0.18, "hole_mass_mₑ": "over 50", "hole_masses_by_direction_mₑ": {"in the ab plane": "over 50", "along c": "over 50"}, "hole_density_of_states_mass_mₑ": 24, "effective_density_of_valence_states_at_300_K_per_cm3": 2.9e+21, "valence_top_at": "Γ", "distance_to_the_next_valence_band_of_its_spin_eV": 0.0, "distance_to_the_valence_top_of_the_other_spin_eV": 0.27}, "structure": {"cell": {"a": 7.365, "c": 14.222}, "sites": [["Ba", "3a", 0.0089, 0.1352, 0], ["Ba", "3a", 0.1604, 0.5201, 0.5319], ["Al", "3a", 0.4977, 0.1667, 0.1271], ["V", "3a", 0.0125, 0.6747, 0.1193], ["V", "3a", 0.4406, 0.1542, 0.6111], ["F", "3a", -0.0124, 0.6011, 0.258], ["F", "3a", 0.0236, 0.7571, 0.9795], ["F", "3a", 0.1021, 0.4226, 0.8353], ["F", "3a", 0.135, 0.0317, 0.8225], ["F", "3a", 0.1465, 0.3552, 0.309], ["F", "3a", 0.1517, 0.5061, 0.0809], ["F", "3a", 0.2959, 0.2314, 0.1358], ["F", "3a", 0.4334, 0.0722, 0.0137], ["F", "3a", 0.4143, 0.2658, 0.469], ["F", "3a", 0.548, 0.225, 0.7568], ["F", "3a", 0.5462, 0.2362, 0.2503]], "relaxed_in": "r²SCAN+U (U = 1 eV on V)", "starting_structure": "a calculated one from the Materials Project"}, "ground_state": {"method": "r²SCAN+U", "program": "dft", "energy_above_hull_meV_per_atom": 44, "magnetic_order": "ferrimagnetic"}, "notes_on_the_results": {"notes": ["Holes, whose edge lies at Γ: 1600 mₑ in the ab plane and 1100 along c, with a harmonic mean of 1400. Their density-of-states mass, that of one band with both spins which would hold as many carriers as all their valleys do, is 23.7 mₑ. At the edge's own wavevector, the next band of its spin lies 0.01 eV lower. Among the states within 0.1 eV of the edge, that vertical distance falls to zero. The other spin's edge lies about 0.27 eV lower.", "A check of the slopes at some points suggests that the interpolation makes the holes about 8% too heavy.", "The remaining notes are on the crystal's structure and ground state.", "Its opposed V moments are equal, as in an antiferromagnet, and it counts as ferrimagnetic only because no symmetry relates their sites."], "on_the_method": {"known_error": "We have no test on magnets or on bands as narrow as its holes', whose masses depend strongly on the functional and the U, and whose real carriers often hop as small polarons."}}, "run_times": {"this_property": ["r²SCAN+U single point with band energies, 5 runs (48 atoms, 72 k-points, spin-polarised): from 53 s (bands at 20 k-points) to 21 min (bands at 320 k-points) on 16 vCPUs, summing to 43 min.", "BoltzTraP2, band interpolation and Boltzmann transport (48 atoms, 20 bands, 132 irreducible k-points): 6 s on 4 vCPUs (Intel Xeon).", "Together these used 11 vCPU-hours."]}}